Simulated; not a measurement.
{"formula": "CaSc2Te4", "space_group": "P2/m", "property": "band gap under pressure", "method": {"name": "r²SCAN+rVV10, from cells of slightly less and more volume with the shape and atoms relaxed, at 0 K", "program": "dft", "known_error": "In our tests of r²SCAN on nine mostly stiff crystals without moments, the gap's dE/d ln V was on average 1.0 eV from the measured one and its dE/dP 7 meV per GPa, though a soft crystal's error per GPa can be many times that."}, "notes": ["The remaining notes are on the crystal's structure and ground state.", "The ground state's two gaps alone don't show whether spin–orbit coupling has inverted the bands.", "With spin–orbit coupling a gap in r²SCAN+rVV10 is usually too narrow, unless the bands are inverted, so it needn't be nearer the real one than the gap without."], "caution": "Some of these results are doubtful; see the notes after them.", "values": {"gap_slope_with_pressure_meV_per_GPa": -65.8, "gap_slope_with_log_volume_eV": 2.59, "least_direct_gap_slope_with_log_volume_eV": 2.59, "hydrostatic_bulk_modulus_GPa": 39.3}, "structure": {"cell": {"a": 7.175, "b": 4.211, "c": 7.577, "beta": 107.71}, "sites": [["Ca", "1a", 0, 0, 0], ["Sc", "1f", 0, 0.5, 0.5], ["Sc", "1g", 0.5, 0, 0.5], ["Te", "2m", 0.2457, 0, 0.7289], ["Te", "2n", 0.2647, 0.5, 0.2661]], "relaxed_in": "r²SCAN+rVV10", "starting_structure": "a calculated one, made by putting other elements into a structure from the Materials Project or the Crystallography Open Database and relaxing it with the learned potential PET-OMat"}, "ground_state": {"method": "r²SCAN+rVV10", "program": "dft", "energy_above_hull_meV_per_atom": 19, "band_gap_eV": 0.44, "band_gap_with_spin_orbit_eV": 0.17, "magnetic_order": "none"}, "notes_on_the_results": {"notes": ["With 2% less and more volume (steps of 0.02 in ln V), and the shape and atoms relaxed, the pressure changes by +0.82 and −0.75 GPa, which is a bulk modulus of 39.3 GPa. Each 1% of volume changes a by 0.25%, b by 0.29% and c by 0.42%, and the angles too.", "The r²SCAN+rVV10 gap changes by −53 meV when squeezed and by +50 meV when stretched, so dE/d ln V is 2.59 eV and dE/dP is −65.8 meV per GPa.", "The gap stays direct, so the least direct gap has nearly the same slope.", "Spin–orbit coupling more than halves the gap in r²SCAN+rVV10, so these values, which leave it out, may be far off.", "The remaining notes are on the crystal's structure and ground state.", "In r²SCAN+rVV10, a gap as narrow as this crystal's is often half the real one, or less."]}, "run_times": {"this_property": ["r²SCAN+rVV10 relaxation in a fixed cell, 7 runs (7 atoms, 180 k-points): from 8 s (1 step) to 19 s (3 steps) on 16 vCPUs (AMD EPYC), summing to 96 s.", "r²SCAN+rVV10 single point with band energies, 3 runs (7 atoms): from 14 s (96 k-points, bands at 55 k-points) to 15 s (96 k-points, bands at 46 k-points) on 4 vCPUs (AMD EPYC), summing to 44 s.", "Together these used 29 vCPU-minutes."]}}